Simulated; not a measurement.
{"formula": "Mo2N3", "space_group": "Cm", "property": "band gap", "method": {"name": "HSE06, without phonons or spin–orbit coupling", "program": "dft", "known_error": "In our tests HSE06 closed several narrow gaps, of up to 0.3 eV, and an optical one of 0.75 eV. A zero can also be false where the real crystal has a lower symmetry."}, "notes": ["The calculation keeps the crystal's symmetry, so it could miss a gap that needs orbitals or charges to order, or atoms to pair."], "caution": "The crystal's structure or ground state is in some doubt; see the notes after the results.", "structure": {"cell": {"a": 4.99, "b": 8.587, "c": 5.315, "beta": 108.44}, "sites": [["Mo", "2a", 0, 0, 0], ["Mo", "2a", 0.1849, 0, 0.5384], ["Mo", "4b", 0.0131, 0.3317, 0.0215], ["N", "2a", 0.5833, 0, 0.7653], ["N", "2a", 0.7721, 0, 0.2652], ["N", "4b", 0.0977, 0.1664, 0.7628], ["N", "4b", 0.2533, 0.1587, 0.263]], "relaxed_in": "r²SCAN", "starting_structure": "a guess, made by putting other elements into another crystal's structure, and relaxing or resizing it with learned potentials"}, "values": {"band_gap_eV": 0.0}, "ground_state": {"method": "r²SCAN", "program": "dft", "energy_above_hull_meV_per_atom": 24, "band_gap_eV": 0.0, "magnetic_order": "none"}, "notes_on_the_results": {"notes": ["The valence and conduction bands overlap, by at least 0.21 eV.", "The remaining notes are on the crystal's structure and ground state.", "The ground state's bands, in r²SCAN, touch or overlap only slightly, and that functional can close a real gap."]}, "run_times": {"this_property": ["HSE06 single point with band energies (10 atoms, 180 k-points, bands at 7 k-points): 61 s on 16 vCPUs (AMD EPYC).", "HSE06 single point (10 atoms, 180 k-points): 45 s on 16 vCPUs (AMD EPYC).", "Together these used 28 vCPU-minutes."]}}